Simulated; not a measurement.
{"formula": "MgMnSiO4", "space_group": "Pnma", "property": "phonon spectrum", "method": {"name": "harmonic phonons by finite displacements in r²SCAN+U", "program": "The DFT code for the forces and phonopy 4.13 for the interpolation, with our own scripts for the force constants and sums", "known_error": "In our tests of r²SCAN on magnetic insulators, mostly with a U, the highest optical frequency at Γ, without any longitudinal shift, was typically 1% from the measured one and at worst 35% (17 crystals), and the entropy, which lacks the spins' part, up to 22% too low (4)."}, "notes": ["The force constants are from frozen waves at 8 distinct wavevectors, on a superlattice that is at least 9 Å across.", "The LO–TO splitting is from Born charges and ε∞ found by perturbation theory with PBEsol+U, on the crystal as relaxed in PBEsol+U, with a U of 3.9 eV on Mn, so the longitudinal modes and the highest frequency are less sure than the rest.", "The optical frequencies at Γ are without the shift of the longitudinal modes.", "On a superlattice under 10 Å across the displacements may be off by 5% or more, since it has few of the long waves on which they rest.", "The sums over the modes are given whether or not the crystal survives to each temperature, and leave out anharmonicity, thermal expansion and the spins' part.", "An instability between the calculated wavevectors could be missed, as could a weak one to a uniform strain.", "The Debye temperature is that of a Debye spectrum with the same mean frequency, and can lie far from the usual one, which rests on the sound waves.", "The dispersion's lines are in the reciprocal axes of the conventional cell, and run from Γ up to the wave that doubles the primitive cell. A point with * is interpolated, which is least sure for the lowest branches, and can make a real mode imaginary. At ζ = 0 the longitudinal modes have their shift for that direction. On a superlattice under 10 Å across, a low mode with * can be off by half or more, as one was in our test of HfVGe.", "Wavevectors q are in the reciprocal axes of the conventional cell.", "The remaining notes are on the crystal's structure and ground state.", "In our tests on oxides of divalent Mn or Ni, the gap in r²SCAN with a U was mostly too narrow, by up to 1.8 eV.", "r²SCAN+U can choose the wrong magnetic order, or give one to a crystal that really has none."], "structure": {"cell": {"a": 10.541, "b": 6.136, "c": 4.787}, "sites": [["Mg", "4a", 0, 0, 0], ["Mn", "4c", 0.221, 0.25, 0.4852], ["Si", "4c", 0.4108, 0.25, 0.9212], ["O", "4c", 0.0515, 0.25, 0.7338], ["O", "4c", 0.4159, 0.25, 0.2585], ["O", "8d", 0.1567, 0.537, 0.2766]], "relaxed_in": "r²SCAN+U (U = 1.7 eV on Mn)", "starting_structure": "a calculated one from the Materials Project"}, "values": {"has_imaginary_modes": false, "highest_frequency_cm-1": 1047, "optical_frequencies_at_gamma_cm-1": [77, 117, 127, 130, 151, 152, 164, 167, 172, 178, 182, 188, 203, 206, 208, 214, 220, 246, 248, 250, 258, 259, 263, 277, 284, 286, 286, 289, 290, 298, 300, 303, 314, 327, 338, 343, 347, 363, 372, 373, 374, 398, 398, 403, 408, 410, 416, 439, 444, 454, 456, 488, 493, 504, 507, 508, 511, 515, 545, 570, 573, 585, 590, 594, 604, 812, 822, 823, 826, 844, 848, 861, 865, 872, 888, 897, 946, 960, 968, 968, 975], "highest_longitudinal_frequency_at_gamma_cm-1": 1047, "frequencies_at_zone_boundary_cm-1": {"q = (1/2, 0, 0)": [52, 52, 64, 64, 105, 105, 138, 138, 154, 154, 174, 174, 184, 184, 195, 195, 197, 197, 233, 233, 241, 241, 260, 260, 270, 270, 282, 282, 284, 284, 296, 296, 303, 303, 317, 317, 330, 330, 357, 357, 361, 361, 374, 374, 400, 400, 408, 408, 410, 410, 452, 452, 455, 455, 493, 493, 506, 506, 513, 513, 545, 545, 571, 571, 587, 587, 600, 600, 817, 817, 828, 828, 846, 846, 868, 868, 893, 893, 947, 947, 962, 962, 976, 976], "q = (0, 1/2, 0)": [105, 105, 111, 111, 128, 128, 145, 145, 163, 163, 168, 168, 190, 190, 205, 205, 218, 218, 218, 218, 236, 236, 240, 240, 257, 257, 264, 264, 282, 282, 298, 298, 323, 323, 325, 325, 334, 334, 343, 343, 356, 356, 356, 356, 409, 409, 413, 413, 432, 432, 442, 442, 457, 457, 471, 471, 501, 501, 512, 512, 567, 567, 569, 569, 591, 591, 594, 594, 818, 818, 827, 827, 841, 841, 842, 842, 937, 937, 941, 941, 964, 964, 971, 971], "q = (1/2, 1/2, 0)": [108, 108, 108, 108, 131, 131, 131, 131, 170, 170, 170, 170, 199, 199, 199, 199, 219, 219, 219, 219, 231, 231, 231, 231, 264, 264, 264, 264, 290, 290, 290, 290, 325, 325, 325, 325, 339, 339, 339, 339, 355, 355, 355, 355, 411, 411, 411, 411, 438, 438, 438, 438, 464, 464, 464, 464, 505, 505, 505, 505, 567, 567, 567, 567, 593, 593, 593, 593, 823, 823, 823, 823, 842, 842, 842, 842, 939, 939, 939, 939, 967, 967, 967, 967], "q = (1/2, 0, 1/2)": [119, 119, 129, 129, 132, 132, 141, 141, 161, 161, 168, 168, 181, 181, 190, 190, 213, 213, 218, 218, 225, 225, 227, 227, 240, 240, 267, 267, 284, 284, 296, 296, 311, 311, 321, 321, 326, 326, 328, 328, 331, 331, 344, 344, 410, 410, 424, 424, 456, 456, 459, 459, 472, 472, 475, 475, 494, 494, 517, 517, 531, 531, 560, 560, 572, 572, 611, 611, 828, 828, 829, 829, 859, 859, 868, 868, 874, 874, 885, 885, 993, 993, 1030, 1030], "q = (0, 0, 1/2)": [126, 126, 129, 129, 135, 135, 136, 136, 151, 151, 161, 161, 186, 186, 190, 190, 214, 214, 220, 220, 224, 224, 228, 228, 242, 242, 267, 267, 284, 284, 296, 296, 310, 310, 319, 319, 326, 326, 328, 328, 331, 331, 347, 347, 410, 410, 425, 425, 454, 454, 460, 460, 464, 464, 477, 477, 500, 500, 517, 517, 533, 533, 560, 560, 570, 570, 612, 612, 821, 821, 834, 834, 856, 856, 873, 873, 874, 874, 885, 885, 992, 992, 1031, 1031], "q = (1/2, 1/2, 1/2)": [128, 128, 128, 128, 154, 154, 154, 154, 178, 178, 178, 178, 197, 197, 197, 197, 221, 221, 221, 221, 228, 228, 228, 228, 259, 259, 259, 259, 270, 270, 270, 270, 316, 316, 316, 316, 321, 321, 321, 321, 343, 343, 343, 343, 414, 414, 414, 414, 458, 458, 458, 458, 480, 480, 480, 480, 508, 508, 508, 508, 536, 536, 536, 536, 586, 586, 586, 586, 829, 829, 829, 829, 852, 852, 852, 852, 905, 905, 905, 905, 1005, 1005, 1005, 1005], "q = (0, 1/2, 1/2)": [133, 133, 138, 138, 144, 144, 161, 161, 165, 165, 185, 185, 190, 190, 196, 196, 216, 216, 218, 218, 234, 234, 236, 236, 255, 255, 257, 257, 268, 268, 274, 274, 315, 315, 315, 315, 323, 323, 325, 325, 338, 338, 343, 343, 414, 414, 415, 415, 458, 458, 462, 462, 468, 468, 490, 490, 506, 506, 508, 508, 534, 534, 537, 537, 583, 583, 589, 589, 821, 821, 834, 834, 849, 849, 858, 858, 903, 903, 906, 906, 1003, 1003, 1007, 1007]}, "dispersion_cm-1": {"(ζ, 0, 0)": {"ζ = 0": [0, 0, 0, 77, 119, 127, 130, 151, 152, 164, 167, 173, 178, 182, 188, 203, 206, 208, 214, 220, 248, 250, 258, 259, 263, 277, 284, 286, 286, 286, 289, 298, 300, 303, 314, 326, 327, 338, 343, 347, 366, 373, 374, 375, 398, 398, 403, 408, 410, 416, 444, 454, 456, 458, 488, 499, 504, 508, 511, 515, 541, 545, 570, 573, 585, 590, 594, 604, 812, 823, 826, 829, 844, 848, 865, 872, 888, 897, 941, 946, 960, 968, 968, 979], "ζ = 1/4*": [27, 32, 54, 70, 96, 130, 145, 147, 149, 155, 162, 178, 184, 186, 187, 189, 203, 208, 224, 227, 243, 249, 259, 260, 265, 276, 283, 284, 284, 284, 290, 300, 301, 306, 312, 324, 328, 334, 348, 352, 363, 370, 373, 375, 399, 402, 402, 408, 409, 414, 446, 455, 455, 457, 490, 497, 505, 507, 511, 515, 543, 545, 570, 573, 585, 589, 597, 603, 814, 821, 827, 829, 845, 848, 866, 870, 890, 896, 944, 947, 960, 964, 972, 978], "ζ = 1/2": [52, 52, 64, 64, 105, 105, 138, 138, 154, 154, 174, 174, 184, 184, 195, 195, 197, 197, 233, 233, 241, 241, 260, 260, 270, 270, 282, 282, 284, 284, 296, 296, 303, 303, 317, 317, 330, 330, 357, 357, 361, 361, 374, 374, 400, 400, 408, 408, 410, 410, 452, 452, 455, 455, 493, 493, 506, 506, 513, 513, 545, 545, 571, 571, 587, 587, 600, 600, 817, 817, 828, 828, 846, 846, 868, 868, 893, 893, 947, 947, 962, 962, 976, 976]}, "(0, ζ, 0)": {"ζ = 0": [0, 0, 0, 77, 117, 127, 130, 151, 152, 164, 167, 172, 178, 188, 188, 203, 206, 208, 220, 227, 246, 248, 250, 259, 263, 268, 277, 284, 286, 289, 289, 290, 298, 300, 303, 314, 327, 338, 343, 347, 363, 372, 373, 377, 398, 398, 403, 410, 416, 439, 444, 447, 454, 464, 488, 493, 507, 508, 511, 515, 545, 553, 570, 573, 585, 590, 594, 604, 812, 822, 823, 826, 844, 848, 861, 872, 888, 897, 946, 960, 964, 968, 968, 975], "ζ = 1/4*": [51, 57, 104, 113, 123, 127, 135, 141, 147, 161, 162, 183, 184, 186, 200, 211, 212, 212, 222, 228, 230, 237, 238, 250, 260, 267, 270, 273, 281, 289, 293, 298, 305, 312, 313, 324, 331, 332, 351, 352, 354, 360, 364, 368, 404, 406, 407, 413, 423, 437, 439, 448, 450, 461, 478, 487, 497, 508, 509, 515, 557, 559, 571, 573, 588, 590, 593, 601, 814, 821, 822, 828, 843, 845, 849, 857, 908, 917, 947, 954, 966, 966, 968, 974], "ζ = 1/2": [105, 105, 111, 111, 128, 128, 145, 145, 163, 163, 168, 168, 190, 190, 205, 205, 218, 218, 218, 218, 236, 236, 240, 240, 257, 257, 264, 264, 282, 282, 298, 298, 323, 323, 325, 325, 334, 334, 343, 343, 356, 356, 356, 356, 409, 409, 413, 413, 432, 432, 442, 442, 457, 457, 471, 471, 501, 501, 512, 512, 567, 567, 569, 569, 591, 591, 594, 594, 818, 818, 827, 827, 841, 841, 842, 842, 937, 937, 941, 941, 964, 964, 971, 971]}, "(0, 0, ζ)": {"ζ = 0": [0, 0, 0, 77, 117, 127, 130, 151, 152, 164, 172, 172, 178, 182, 189, 203, 206, 214, 216, 220, 246, 248, 250, 258, 259, 263, 277, 284, 286, 286, 289, 290, 298, 301, 303, 314, 327, 338, 347, 347, 363, 372, 374, 398, 398, 403, 408, 410, 416, 420, 439, 453, 454, 456, 493, 504, 507, 508, 508, 515, 533, 545, 570, 573, 590, 594, 604, 617, 812, 822, 823, 827, 844, 848, 861, 865, 872, 888, 897, 949, 960, 968, 975, 1047], "ζ = 1/4*": [71, 74, 102, 111, 131, 137, 140, 146, 156, 161, 173, 183, 184, 185, 195, 196, 210, 214, 218, 219, 220, 244, 245, 247, 248, 253, 258, 265, 280, 283, 284, 285, 297, 298, 318, 321, 324, 329, 332, 337, 340, 349, 368, 387, 401, 404, 420, 426, 441, 444, 452, 457, 459, 463, 478, 495, 498, 499, 508, 511, 533, 549, 566, 568, 579, 583, 599, 618, 816, 822, 829, 829, 852, 853, 861, 867, 876, 883, 893, 911, 978, 981, 1002, 1043], "ζ = 1/2": [126, 126, 129, 129, 135, 135, 136, 136, 151, 151, 161, 161, 186, 186, 190, 190, 214, 214, 220, 220, 224, 224, 228, 228, 242, 242, 267, 267, 284, 284, 296, 296, 310, 310, 319, 319, 326, 326, 328, 328, 331, 331, 347, 347, 410, 410, 425, 425, 454, 454, 460, 460, 464, 464, 477, 477, 500, 500, 517, 517, 533, 533, 560, 560, 570, 570, 612, 612, 821, 821, 834, 834, 856, 856, 873, 873, 874, 874, 885, 885, 992, 992, 1031, 1031]}}, "density_of_states": {"bin_width_cm-1": 100, "percent_of_modes": [2, 17, 21, 13, 15, 12, 1, 0, 11, 6, 1]}, "mean_frequency_cm-1": 436, "mean_frequency_by_element_cm-1": {"Mg": 325, "Mn": 190, "Si": 587, "O": 488}, "debye_temperature_of_the_mean_frequency_K": 837, "widest_gap_cm-1": 194, "branch_groups": [{"branches": 60, "range_cm-1": [0, 517], "kinetic_energy_percent": {"O": 52, "Mn": 20, "Mg": 19}}, {"branches": 8, "range_cm-1": [531, 618], "kinetic_energy_percent": {"O": 78, "Si": 14}}, {"branches": 4, "range_cm-1": [812, 834], "kinetic_energy_percent": {"O": 84, "Si": 15}}, {"branches": 12, "range_cm-1": [841, 1047], "kinetic_energy_percent": {"O": 61, "Si": 39}}], "zero_point_energy_meV_per_atom": 81.1, "vibrational_free_energy_meV_per_atom": {"50 K": 81, "100 K": 80, "200 K": 74, "298 K": 61, "600 K": -12, "1000 K": -162}, "vibrational_entropy_J_per_K_mol_atoms": {"50 K": 0.5, "100 K": 3.0, "200 K": 9.6, "298 K": 15.7, "600 K": 29.8, "1000 K": 41.7}, "isochoric_heat_capacity_J_per_K_mol_atoms": {"50 K": 1.6, "100 K": 6.1, "200 K": 13.3, "298 K": 17.4, "600 K": 22.3, "1000 K": 23.9}, "isochoric_specific_heat_at_298_K_J_per_g_K": 0.71, "mean_on_site_force_constant_N_per_m": {"Mg": 173, "Mn": 138, "Si": 736, "O": 281}, "rms_displacement_along_one_axis_at_298_K_Å": {"Mg": 0.076, "Mn": 0.076, "Si": 0.063, "O": 0.077}, "rms_displacement_along_one_axis_at_0_K_Å": {"Mg": 0.051, "Mn": 0.043, "Si": 0.041, "O": 0.054}, "rms_displacement_by_axis_at_298_K_Å": {"Mg": {"a": 0.085, "b": 0.071, "c": 0.071}, "Mn": {"a": 0.072, "b": 0.076, "c": 0.081}, "Si": {"a": 0.068, "b": 0.065, "c": 0.056}, "O": {"a": 0.082, "b": 0.077, "c": 0.071}}}, "ground_state": {"method": "r²SCAN+U", "program": "dft", "energy_above_hull_meV_per_atom": 0, "magnetic_order": "antiferromagnetic"}, "notes_on_the_results": {"notes": ["The zone's boundary is listed only where a wave doubles the cell. The softest mode there has 37% of its kinetic energy on O, 29% on Mn, 17% on Si and 16% on Mg, and moves the atoms mostly along b.", "The forces are those of its calculated antiferromagnetic order at 0 K."]}, "run_times": {"this_property": ["r²SCAN+U single point (28 atoms, 32 k-points, spin-polarised): 55 s on 4 vCPUs (AMD EPYC).", "r²SCAN+U single point, 114 runs (spin-polarised): from 14 s (28 atoms, 32 k-points) to 55 s (56 atoms, 16 k-points) on 16 vCPUs, summing to 57 min.", "PBEsol+U single point (28 atoms, 36 k-points, spin-polarised): 28 s on 4 vCPUs (AMD EPYC).", "PBEsol+U single point (28 atoms, 120 k-points, spin-polarised): 25 s on 16 vCPUs (Intel Xeon).", "PBEsol+U relaxation (28 atoms, 36 k-points, spin-polarised, 5 steps): 16 s on 16 vCPUs (AMD EPYC).", "PBEsol+U single point with band energies, 2 runs (28 atoms, 120 k-points, spin-polarised): 27 s (bands at 15 k-points) and 36 s (bands at 67 k-points) on 16 vCPUs (AMD EPYC).", "PBEsol+U DFPT permittivity and Born charges with their ground state (28 atoms, 36 k-points, further k-points of its own for the field's response, spin-polarised): 57 s on 16 vCPUs (AMD EPYC).", "phonopy, phonon spectrum and thermal properties from given force constants (28 atoms): 7 s on 4 vCPUs (AMD EPYC).", "phonopy, phonon density of states from given force constants (28 atoms): 4 s on 4 vCPUs (AMD EPYC).", "phonopy, phonon dispersion from given force constants (28 atoms): 2 s on 4 vCPUs (AMD EPYC).", "Together these used 16 vCPU-hours."]}}